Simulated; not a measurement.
{"series": "Capture at the levels of Be_Al–v_Al in wurtzite AlN", "what_changes": "the charge", "about": "These values are gathered from the members' own records, and the series may have further members that aren't given here. A pair of members is compared in the methods that have both. The methods disagree on it if two put it in opposite orders, each by more than any stated margin, and it's otherwise too close to tell if one is within that margin. Signs are counted likewise. A percentage is null where the mean size is within the margin. Agreement between methods doesn't show that they're right.", "quantities": [{"quantity": "the level above the valence band, in eV", "methods_and_checks": ["DFT, in supercells of 120 to 224 sites, with the screened hybrid HSE06, r²SCAN with 1/ε∞ of exact exchange (DD-r²SCAN), the middle-range hybrid HISS and plain r²SCAN. Each has its own band edges and its own curves, along the line between the two charges' minima. A small v is a vacancy. HSE06's levels passed their lab check, missing 55 measured ones, mostly in Si, Ge and GaN, by 0.13 eV on average (10% of the gap), while HISS's and r²SCAN's failed it. HSE06's differences within a host missed by 0.14 eV, nearly their own mean size, its only three in oxides were about 0.4 eV too shallow, and no gate oxide or silicon nitride was checked."], "members": [{"member": "(+2/+1)", "note": "Its own record has further notes. The search for starts, in HSE06 or r²SCAN, met a state well under its own lowest Be_Al–v_Al(+2), at this charge or another, in which the host had rearranged further or another defect had formed. That state wasn't taken as a start. The search for starts, in HSE06 or r²SCAN, met a state well under its own lowest Be_Al–v_Al(+1), at this charge or another, in which the host had rearranged further or another defect had formed. That state wasn't taken as a start.", "HSE06": 0.84, "DD-r²SCAN": 1.42, "r²SCAN": 0.26}, {"member": "(0/-1)", "note": "Its own record has further notes.", "HSE06": 1.53, "DD-r²SCAN": 2.13, "HISS": 2.12, "r²SCAN": 0.9}, {"member": "(-1/-2)", "note": "Its own record has further notes.", "HSE06": 2.26, "DD-r²SCAN": 2.81, "HISS": 2.74, "r²SCAN": 1.8}, {"member": "(-2/-3)", "note": "Its own record has further notes.", "HSE06": 2.82, "DD-r²SCAN": 3.39, "HISS": 3.34, "r²SCAN": 2.35}]}, {"quantity": "the mean of the two charges' relaxation energies, in eV", "methods_and_checks": ["DFT, in supercells of 120 to 224 sites, with the screened hybrid HSE06, r²SCAN with 1/ε∞ of exact exchange (DD-r²SCAN), the middle-range hybrid HISS and plain r²SCAN. Each has its own band edges and its own curves, along the line between the two charges' minima. A small v is a vacancy. These missed their lab check: 20 in HSE06, mostly in GaN, were too large by 0.17 eV on average (53% of their mean), as an offset and not a factor, though changes within a host were good to 28%."], "members": [{"member": "(+2/+1)", "note": "Its own record has further notes.", "HSE06": 0.73, "DD-r²SCAN": 0.82, "HISS": 0.88, "r²SCAN": 0.56}, {"member": "(0/-1)", "note": "Its own record has further notes. In HSE06, DD-r²SCAN and HISS Be_Al–v_Al(-1) changes its electronic state on the way to the conduction band, probably as its remaining hole hops to the carrier's atom.", "HSE06": 0.62, "DD-r²SCAN": 0.74, "HISS": 0.82, "r²SCAN": 0.46}, {"member": "(-1/-2)", "note": "Its own record has further notes.", "HSE06": 0.63, "DD-r²SCAN": 0.77, "HISS": 0.86, "r²SCAN": 0.5}, {"member": "(-2/-3)", "note": "Its own record has further notes. In HSE06, DD-r²SCAN, HISS and r²SCAN Be_Al–v_Al(-3) changes its electronic state on the way to the conduction band, probably as its remaining hole hops to the carrier's atom.", "HSE06": 0.76, "DD-r²SCAN": 0.85, "HISS": 0.91, "r²SCAN": 0.58}], "agreement": {"margin": 0.03, "all methods": {"on_each_member's_sign": {"agree": 4, "disagree": 0}, "on_each_pair's_order": {"disagree": 0}}, "DD-r²SCAN against HSE06": {"on_each_member's_sign": {"agree": 4, "disagree": 0}, "on_each_pair's_order": {"agree": 4, "disagree": 0}, "mean_difference": 0.11, "mean_absolute_difference_as_percent_of_the_mean_size": 16.1, "mean_absolute_difference_in_changes_between_members_as_percent_of_their_mean_size": 34.6}, "HISS against HSE06": {"on_each_member's_sign": {"agree": 4, "disagree": 0}, "on_each_pair's_order": {"disagree": 0}, "mean_difference": 0.182, "mean_absolute_difference_as_percent_of_the_mean_size": 26.6, "mean_absolute_difference_in_changes_between_members_as_percent_of_their_mean_size": 55.8}, "r²SCAN against HSE06": {"on_each_member's_sign": {"agree": 4, "disagree": 0}, "on_each_pair's_order": {"agree": 4, "disagree": 0}, "mean_difference": -0.16, "mean_absolute_difference_as_percent_of_the_mean_size": 23.4, "mean_absolute_difference_in_changes_between_members_as_percent_of_their_mean_size": 30.8}}}, {"quantity": "the classical barrier to capturing a hole, in eV, where the level is in the gap and the curves give one under 2.5", "methods_and_checks": ["DFT, in supercells of 120 to 224 sites, with the screened hybrid HSE06, r²SCAN with 1/ε∞ of exact exchange (DD-r²SCAN), the middle-range hybrid HISS and plain r²SCAN. Each has its own band edges and its own curves, along the line between the two charges' minima. A small v is a vacancy. These missed their lab check: half of 16 in HSE06 were 0.12 to 2.3 eV where the measured activation energy is under 0.09, so a high one doesn't show that the real capture is slow."], "members": [{"member": "(+2/+1)", "note": "Its own record has further notes. HSE06's rests on an extended curve.", "HSE06": 0.0, "DD-r²SCAN": 0.11, "HISS": 0.07, "r²SCAN": 0.04}, {"member": "(0/-1)", "note": "Its own record has further notes. DD-r²SCAN's rests on an extended curve.", "HSE06": 0.25, "DD-r²SCAN": 0.55, "HISS": 0.45, "r²SCAN": 0.11}, {"member": "(-1/-2)", "note": "Its own record has further notes. HSE06's, DD-r²SCAN's, HISS's and r²SCAN's rest on an extended curve."}, {"member": "(-2/-3)", "note": "Its own record has further notes. HSE06's and HISS's rest on an extended curve."}]}]}